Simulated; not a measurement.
{"formula": "VCo2Ni", "space_group": "P4/mmm", "property": "Bader charges", "method": {"name": "r²SCAN, with Bader's analysis of the density", "program": "our DFT code", "known_error": "In our tests on over 100 crystals, our DFT code's and VASP's mean charges of an element differed by 0.01 e in the median, and by about 0.3 e at most, in perchlorates, where our DFT code's match a calculation with all the electrons."}, "notes": ["A Bader charge is not an oxidation state: in a salt it's usually smaller, and in an alloy it also counts how the atoms share the space.", "Our own script averages the atoms' charges, and gives any maximum of the density on a bond between two like atoms of a non-metal or metalloid to those atoms.", "Electrons between the atoms, as in an electride, count as an atom's unless the density has a maximum there.", "The remaining notes are on the crystal's structure and ground state.", "r²SCAN puts the magnetic metals Cr, Fe and Co too low in energy beside many of their compounds, so one that has been made can seem unstable, most of all where that element is among its competing phases.", "r²SCAN can give a metal moments that are too large, or that the real one lacks, and can choose the wrong order."], "caution": "The crystal's structure or ground state is in some doubt; see the notes after the results.", "values": {"mean_charges_e": {"V": 1.12, "Co": -0.31, "Ni": -0.49}, "mean_basin_volumes_Å3": {"V": 9.0, "Co": 11.4, "Ni": 11.6}}, "structure": {"cell": {"a": 3.533, "c": 3.485}, "sites": [["V", "1a", 0, 0, 0], ["Co", "2e", 0, 0.5, 0.5], ["Ni", "1c", 0.5, 0.5, 0]], "relaxed_in": "r²SCAN", "starting_structure": "a calculated one from the Alexandria database"}, "ground_state": {"method": "r²SCAN", "program": "our DFT code", "energy_above_hull_meV_per_atom": 21, "magnetic_order": "ferrimagnetic"}, "notes_on_the_results": {"notes": ["The remaining notes are on the crystal's structure and ground state.", "Another structure of this formula, one from the Materials Project in space group R-3m, lies 7 meV per atom below the crystal."]}, "run_times": {"this_property": ["Our DFT code, r²SCAN single point with Bader charges (4 atoms, 4,732 k-points, spin-polarised): 90 s on 4 vCPUs (AMD EPYC)."]}}